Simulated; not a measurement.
{"formula": "LiH", "space_group": "Fm-3m", "property": "the thermal expansion, the Grüneisen parameter, and the volume and bulk modulus when warm", "method": {"name": "quasi-harmonic phonons, starting from the crystal as relaxed in r²SCAN", "program": "The DFT code; the learned potential PET-OMAD; the learned potential PET-MAD; the learned potential PET-OMat", "settings": {"functional": "r2SCAN", "axes": false}, "run_in": "r²SCAN", "by_quantity": ["bulk modulus: r²SCAN, Reuss's bound at 300 K", "Grüneisen parameter, linear thermal expansion: r²SCAN, quasi-harmonic to first order, at 300 K", "heat capacity: r²SCAN, quasi-harmonic to first order, at constant pressure, with the electrons' part, if any, at 300 K"], "in_general": "Phonons at a few wavevectors are calculated with the crystal pulled and pushed, after relaxing it in the chosen functional. Grüneisen's relation gives the expansion, at the volume of 0 K. Further anharmonicity and magnetic disorder are left out. For 50 simple crystals at 300 K, PBEsol and r²SCAN were typically 5–10% off measurement, and one time in ten a quarter off (Adachi, 2009; Corruccini and Gniewek, 1961; others). The DFT code gives the forces and stresses. Our own scripts take the compliance and the phonons by finite differences, and sum over the modes. Learned potentials, on structures that they relaxed, usually guide the choice of wavevectors and swelling.", "caveats": ["Learned potentials only chose its wavevectors and screened its stability.", "Here the full approximation takes each frequency as a straight line in the strain. In our test on seven cubic crystals, a fifth to a third of its rise over the first-order value came from that simplification.", "This first-order formula was chosen here over the full quasi-harmonic one because it matched measured expansions better, and this crystal may have been among those compared."]}, "caution": "Some of these results are doubtful; see the notes after them.", "structure": {"cell": {"a": 4.006}, "sites": [["Li", "4a", 0, 0, 0], ["H", "4b", 0.5, 0.5, 0.5]], "relaxed_in": "r²SCAN", "starting_structure": "a measured one, of the deuterated compound, from the Crystallography Open Database"}, "values": {"mean_linear_thermal_expansion_at_300_K_by_r²SCAN_in_10⁻⁶/K": 37.5, "mean_linear_thermal_expansion_from_300_to_1000_K_by_r²SCAN_in_10⁻⁶/K": null, "mean_Grüneisen_parameter_at_300_K_by_r²SCAN": 1.25, "thermal_pressure_coefficient_at_300_K_by_r²SCAN_in_MPa/K": 3.43, "Reuss_bulk_modulus_at_300_K_by_r²SCAN_in_GPa": "29.1 (and 35.8 at 0 K without vibrations)", "heat_capacity_at_constant_pressure_at_300_K_by_r²SCAN_in_J/(K·mol_of_atoms)": 14.8, "volume_at_300_K_with_vibrations_by_r²SCAN_in_Å³_per_atom": "8.71 (and 8.04 without them)", "mean_linear_thermal_expansion_at_300_K_in_the_full_quasi-harmonic_approximation_by_r²SCAN_in_10⁻⁶/K": 42.5, "share_of_the_positive_part_of_the_expansion_at_300_K_that_modes_with_a_negative_Grüneisen_parameter_cancel_by_r²SCAN_in_%": 0}, "notes_on_the_results": {"notes": ["Thermal expansion, quasi-harmonic to first order, in the DFT code with r²SCAN. The phonons are frozen waves at 2 special wavevectors, in supercells of up to 8 atoms, with the crystal pulled and pushed by up to 0.8%. The wavevectors were chosen by the learned potentials PET-OMAD and PET-MAD, which give 25.4 and 30.4 × 10⁻⁶/K for the mean coefficient, on structures that the potentials relaxed and DFT didn't. In our tests such a set typically missed a denser one's mean coefficient by 1%, and one time in ten by 4%.", "At 300 K the mean linear coefficient is 37.5 × 10⁻⁶/K. The mean coefficient is 9.7 at 100 K, 26.5 at 200 K, 44.7 at 400 K and 49.2 at 500 K. By 700 K its mean length has changed by over 1.7%, beyond which this first-order theory isn't trusted. At face value, and if the crystal stays solid, it gives 54.1 at 700 K, 57.2 at 1000 K, 58.6 at 1300 K and an average of 51.4 from 300 to 1000 K, which isn't counted as a result. The modes and the stiffness are kept as at 0 K, so a real crystal's coefficient usually rises further when hot.", "At 300 K the coefficient is the mean Grüneisen parameter, 1.25, times the heat capacity, 2.75 J/(K cm³), over three times the bulk modulus, 30.4 GPa by Reuss's bound, all at the volume that zero-point motion gives at 0 K. The first two multiply to the thermal pressure coefficient, by which the pressure rises at fixed volume: 3.43 MPa/K. The full quasi-harmonic approximation, which lets the crystal soften as it swells, gives 42.5 × 10⁻⁶/K, and in insulators tends to overshoot. Here the full approximation takes each frequency as a straight line in the strain. In our test on seven cubic crystals, a fifth to a third of its rise over the first-order value came from that simplification.", "The lower half of the modes, at 308 cm⁻¹ on average and with 98% of their kinetic energy on Li, have a Grüneisen parameter of 1.31, and add 28.8 × 10⁻⁶/K to the mean coefficient. For the upper half (850 cm⁻¹, 98% on H) those are 1.08 and 8.7. In our test, a finer set of wavevectors typically moved such a parameter by under 0.1, but by up to 0.4, and a frequency by up to 6%. No mode at these wavevectors has a negative Grüneisen parameter.", "Zero-point motion changes the static crystal's volume by +6.63%, and warming to 300 K by a further +1.62%, which makes 8.71 Å³ per atom. That takes the bulk modulus from the static crystal's 35.8 GPa to 29.1. The heat capacity at 300 K is 14.2 J/(K·mol of atoms) at constant volume, and 14.8 at constant pressure.", "The calculated modes' frequencies follow, in cm⁻¹ at the volume of 0 K, with each one's Grüneisen parameter under an even pressure in brackets. At q = (1/4, 1/4, 1/4), which stands for 25.0% of the zone: 2 × 189 (1.35), 351 (0.75), 2 × 659 (1.48), 1075 (0.64). At q = (3/4, 1/4, 1/4), which stands for 75.0% of the zone: 275 (1.38), 303 (1.46), 410 (1.22), 758 (1.13), 834 (0.93), 1012 (0.69). Here q is in the reciprocal axes of the conventional cell.", "In DFT the crystal is stable at the wavevectors that were calculated, near the volume that zero-point motion gives it, and hasn't been tested elsewhere. It is stable throughout the zone in the learned potentials PET-OMAD, PET-MAD and PET-OMat, on structures that the potentials relaxed and DFT didn't. Left out are defects, melting and other changes of phase, and any anharmonicity beyond the modes' shift with strain."], "on_the_method": {"caveats": ["The wavevectors were chosen by the learned potentials PET-OMAD and PET-MAD, which give 25.4 and 30.4 × 10⁻⁶/K for the mean coefficient, on structures that the potentials relaxed and DFT didn't. In our tests such a set typically missed a denser one's mean coefficient by 1%, and one time in ten by 4%.", "For the upper half (850 cm⁻¹, 98% on H) those are 1.08 and 8.7. In our test, a finer set of wavevectors typically moved such a parameter by under 0.1, but by up to 0.4, and a frequency by up to 6%."]}}, "run_times": {"this_calculation": ["The learned potential PET-OMAD, relaxation, and quasi-harmonic phonons in supercells (2-atom unit cell): 25 s on 4 vCPUs (AMD EPYC).", "The learned potential PET-MAD, relaxation, and quasi-harmonic phonons in supercells (2-atom unit cell): 30 s on 4 vCPUs (AMD EPYC).", "The learned potential PET-OMat, relaxation, and quasi-harmonic phonons in supercells (2-atom unit cell): 25 s on 4 vCPUs (AMD EPYC).", "r²SCAN single point, 12 runs: from 1 s (2 atoms, 11×11×11 k-mesh) to 6 s (8 atoms, 160 k-points) on 4 vCPUs (Intel Xeon), summing to 37 s.", "Together these used 7.8 vCPU-minutes."]}}